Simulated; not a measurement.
{"step": "cyclo[C(CH3)CH2CH2CH2CHCH]* → cyclo[C(CH3)CH2CH2CHCHCH]* + H*", "face": "Mo(110)", "about": "Part of a network of reactions for the thermal atomic layer deposition of Mo on itself. The slab was cut from the crystal at rev-vdW-DF2's lattice (a = 3.149 Å), and is 6.7 Å thick, with its lowest 50% of atoms held. In rev-vdW-DF2's tests of this slab with Cl, CO and an adatom, a finer k-mesh than the energies' moved an energy of adsorption by up to 0.03 eV (1.5%), a wider cell (where the site was the same) by 0.02 eV (0.8%), and more held layers by 0.02 eV (0.9%), where the percentages are of those energies' mean size. ", "method": "Plane-wave PAW DFT in our DFT code. rev-vdW-DF2 made the structures and vibrations, from starts that learned potentials proposed, and r²SCAN+rVV10, optB88-vdW and RPBE are single points on those structures. optB88-vdW is close kin to rev-vdW-DF2, so their agreement shows little, and RPBE has no dispersion, so it binds large fragments too weakly. A star marks what is adsorbed. Each fragment is alone in its cell on a clean face, where a film that grows is crowded and rough. Energies are electronic, with no zero-point energy unless they say so. The slab is Mo64, with its lowest 32 atoms held, in a cell of 1.12 nm² by 25 Å, with a dipole correction. Its k-mesh is 2×2 shifted for structures and 3×3 for energies, which are extrapolated from a Gaussian smearing of 0.2 eV. Each energy had a search for lower electronic states. rev-vdW-DF2's also tested for a magnet, and the other methods have spin only where it found one. Wavenumbers are with the slab held still, so by the reduced mass the stretch of a bond to one of its atoms is too low, by up to about half where that atom is much the lighter. Reactants and products are each at their lowest found, and apart, from runs that aren't among those timed here. Atoms count as bonded within 1.22 times the sum of their covalent radii plus 0.1 Å, and hollows of different stacking aren't told apart.", "search": "The learned potential PET-MAD began 18 scans and 40 guesses with the bonds half made, and refined the lowest, which it also tried at 24 other places. Another learned potential climbed from 32 copies of the lowest tops. DFT tried 4 of the lowest paths, and a lower one may exist. Moves between sites and conformers are taken to be faster than the step. One calculator jumped between all these structures, which is the likely cause of any warning on its trajectory's energy.", "known_errors": ["Against 15 barriers of small molecules on Ru, Rh, Ir and NiAl, derived from measurements (three are those of functionals that match molecular beams, one of them RPBE), the mean absolute error was 0.41 eV (46% of the mean size) in rev-vdW-DF2, 0.50 (55%) in r²SCAN+rVV10, 0.35 (39%) in optB88-vdW and 0.16 (18%) in RPBE. On average rev-vdW-DF2 put the 7 from the gas 0.56 eV (77%) too low, the 5 splittings on the surface 0.29 eV (31%) too low and the 3 recombinations 0.28 eV (22%) too high. In rev-vdW-DF2, 29 differences between them of over 0.2 eV (0.87 on average) were 58% off, and 86% had the right sign. So rev-vdW-DF2 missed our pass mark (0.2 eV and 25%, with differences under 50% off and 85% right in sign). RPBE met it. Trends between faces are barely tested. No measured case had a halogen, a precursor or a large ligand, or was on Mo or a silicide.", "A random 162 steps were searched again on PET-MAD alone, about three times as hard and from another seed. In rev-vdW-DF2 its top was over 0.1 eV lower (about 14% of a typical barrier) in 24, and that much higher in 11. Only 10 of the lower ones were converged saddles that lead to the products, and those were at most 0.5 eV lower.", "As a test of the program alone, VASP made r²SCAN+rVV10 single points on the same structures for 1099 steps of smaller fragments without spin. Its barriers differed from our DFT code's by a mean 0.004 eV (0.6% of their mean size), and by at most 0.03."], "outcome": "The top is a saddle that was converged on DFT's forces, with a negative curvature along its mode. DFT relaxations from its two sides gave the structures before and after it. Those could stop at 0.05 eV/Å, so either may be a shelf and no true minimum.", "top_above_the_reactants_eV": {"rev-vdW-DF2": 0.22, "r²SCAN+rVV10": 0.23, "optB88-vdW": 0.3, "RPBE": 0.34, "range": "0.12 eV, 44% of their mean size (0.08 eV without RPBE)"}, "reaction_energy_eV": {"rev-vdW-DF2": -0.63, "r²SCAN+rVV10": -0.7, "optB88-vdW": -0.56, "RPBE": -0.5, "range": "0.20 eV, 33% of their mean size (0.14 eV without RPBE)", "signs": "agree"}, "rates": {"about": "By transition-state theory, at kT/h over the highest in free energy of the top and the two sides, with no tunnelling, diffusion or count of equivalent paths. Where two fragments meet, a constant is per site, and is to be multiplied by both coverages. The adsorbate's atoms vibrate harmonically on a rigid slab, with imaginary modes and those under 50 cm⁻¹ raised to that, which understates the entropy of what is loosely bound.", "°C": [200, 300, 400], "forward": {"rev-vdW-DF2_zero_point_change_to_the_top_eV": -0.14, "rev-vdW-DF2_prefactor_over_the_top_at_300_°C_per_s": "7.1e+12", "log10_rate_constant_per_s": {"rev-vdW-DF2": [11.9, 12.1, 12.3], "r²SCAN+rVV10": [11.8, 12.1, 12.2], "optB88-vdW": [11.0, 11.4, 11.7], "RPBE": [10.6, 11.1, 11.4], "range": [1.3, 1.0, 0.9], "range_without_RPBE": [0.9, 0.7, 0.6]}}, "backward": {"rev-vdW-DF2_zero_point_change_to_the_top_eV": 0.01, "rev-vdW-DF2_prefactor_over_the_top_at_300_°C_per_s": "1.2e+13", "log10_rate_constant_per_s": {"rev-vdW-DF2": [3.8, 5.5, 6.6], "r²SCAN+rVV10": [2.9, 4.8, 6.0], "optB88-vdW": [3.7, 5.4, 6.6], "RPBE": [3.9, 5.6, 6.7], "range": [1.0, 0.8, 0.7], "range_without_RPBE": [0.9, 0.7, 0.6]}}}, "in_rev-vdW-DF2": {"apart": {"cyclo[C(CH3)CH2CH2CH2CHCH]*": "H to 1 Mo (×2); C to 1 Mo; C to 2 Mo (×2)", "cyclo[C(CH3)CH2CH2CHCHCH]*": "C to 1 Mo (×3); C to 2 Mo; C to 3 Mo; H to 1 Mo", "H*": "H to 3 Mo"}, "along_the_path": {"before": {"eV_against_the_top_on_the_structures_mesh": -0.15, "parting_C10–H12_Å": 1.17, "bonded": "C to 1 Mo (×4); C to 3 Mo; H to 1 Mo (×2)"}, "top": {"eV_against_the_top_on_the_structures_mesh": 0.0, "parting_C10–H12_Å": 1.49, "bonded": "C to 1 Mo (×4); C to 2 Mo; H to 1 Mo (×2)"}, "after": {"eV_against_the_top_on_the_structures_mesh": -0.64, "parting_C10–H12_Å": 2.55, "bonded": "H to 1 Mo (×2); C to 1 Mo (×4); C to 3 Mo; H to 3 Mo"}}, "at_the_top": {"bonds_to_the_slab_Å": {"C5–Mo(s)": [2.45], "C6–Mo(s)": [2.23], "C8–Mo(s)": [2.43, 2.45], "C10–Mo(s)": [2.35], "H12–Mo(s)": [1.8], "C16–Mo(s)": [2.61], "H18–Mo(s)": [1.96]}, "own_bonds_Å": {"C1–C5": 1.51, "C5–C6": 1.45, "C6–C8": 1.47, "C8–C10": 1.48, "C10–C13": 1.52, "C5–C16": 1.53, "C13–C16": 1.53, "C16–H18": 1.16}, "bader_charge_e": -0.92, "bader_charges_e": {"C1": -0.02, "C5": -0.19, "C6": -0.2, "C8": -0.29, "C10": -0.13, "C13": 0.06, "C16": -0.03}, "work_function_eV": {"clean": 4.84, "with_it": 3.79}, "d_band_centre_of_the_bonded_atoms_when_clean_eV": -0.21, "largest_move_of_a_slab_atom_Å": 0.12, "wavenumbers_cm-1": "899i 84 87 127 185 233 246 279 302 352 416 425 459 488 546 599 664 693 747 845 851 884 927 977 988 1001 1027 1047 1078 1105 1166 1172 1203 1227 1261 1295 1318 1332 1357 1376 1423 1473 1556 1735 2249 2612 2706 2893 2905 2941 2961 2996 3008 3032", "structure_Å": "C1 0.00 0.00 2.73; H2 -0.18 1.08 2.67; H3 0.98 -0.23 2.22; H4 0.22 -0.26 3.78; C5 -1.17 -0.81 2.21; C6 -2.46 -0.15 2.20; H7 -2.57 0.82 2.70; C8 -3.67 -0.96 1.99; H9 -4.62 -0.41 2.22; C10 -3.66 -2.36 2.46; H11 -4.62 -2.68 2.88; H12 -3.48 -3.53 1.56; C13 -2.46 -2.70 3.33; H14 -2.56 -2.17 4.29; H15 -2.43 -3.78 3.54; C16 -1.15 -2.27 2.67; H17 -0.31 -2.39 3.37; H18 -0.86 -3.12 1.93; Mo(s) -1.92 0.04 0.04; Mo(s) -3.80 -2.50 0.12; Mo(s) -4.74 0.07 0.04; Mo(s) -0.97 -2.51 0.07"}}, "run_times": ["a search for a fragment's poses with the learned potential PET-MAD (82 atoms): 912 s on 16 vCPUs (AMD EPYC).", "a search for a step's saddles with the learned potential PET-MAD (82 atoms): 612 s on 16 vCPUs (AMD EPYC).", "rev-vdW-DF2 search for a saddle and its ends in our DFT code, with the learned potential PET-MAD choosing the steps, 2 runs (82 atoms): 517 to 1,313 s each on 16 vCPUs (AMD EPYC, Intel Xeon).", "rev-vdW-DF2 relaxation of a slab in our DFT code (64 atoms): 29 s on 16 vCPUs (AMD EPYC).", "rev-vdW-DF2 single point on a slab in our DFT code, with a search for lower electronic states, 3 runs (64 to 82 atoms): 20 to 471 s each on 16 vCPUs (AMD EPYC).", "r²SCAN+rVV10 single point on a slab in our DFT code, with a search for lower electronic states, 2 runs (64 to 82 atoms): 166 to 248 s each on 16 vCPUs (AMD EPYC).", "optB88-vdW single point on a slab in our DFT code, with a search for lower electronic states, 2 runs (64 to 82 atoms): 41 to 78 s each on 16 vCPUs (AMD EPYC).", "RPBE single point on a slab in our DFT code, with a search for lower electronic states, 2 runs (64 to 82 atoms): 45 to 65 s each on 16 vCPUs (AMD EPYC).", "searches for saddles and their ends with a learned potential, and not DFT (82 atoms): 17 s on one shared H100.", "rev-vdW-DF2 force constants of an adsorbate by finite differences in our DFT code, 3 runs (82 atoms): 663 to 847 s each on 16 vCPUs (AMD EPYC)."]}